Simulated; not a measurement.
{"formula": "La8RhIn2", "space_group": "C2/m", "property": "orbital make-up of the electronic states", "method": {"name": "r²SCAN, with Löwdin's projections of the states", "program": "our DFT code", "known_error": "In our tests on 61 crystals, our DFT code and VASP agreed within 0.05 eV on a centre and 1 point on a share nine times in ten, but another choice of orbitals often changes a share by 10 to 60% of itself, and typically moves a centre by 0.1 eV, or by 0.3 for an early metal's d and 0.7 for a metal's p."}, "notes": ["Our DFT code projects the states on free atoms' orbitals, made orthogonal by Löwdin's method, and our own script averages over energy, so counts and shares are approximate.", "A shell's centre is the mean energy of the middle 80% of its filled states, over all its element's atoms, and its marks are the means around their 10% and 90% points. Its count includes its share of the bonds, so a formally empty shell has one too.", "Energies are from the Fermi level, and states are counted down to −12 eV, or −17 for La 5d, In 5s and In 5p. A shell may have gaps between its marks, so its centre is a mean and needn't be a level. Weight in a distant band can pull a mark far out, and the centre too.", "Densities of states are of both spins, and are converged to about 5%, except beside narrow peaks and in dips. Those at the Fermi level are averaged over about 0.1 eV, so beside a steep edge they take in its tail.", "The rest of the states lies in shells that aren't named, such as most elements' outer s, or in no orbital, as between the atoms. Most metals' empty p shells aren't projected on, so their neighbours' counts and shares take in part of that weight.", "The d shell of La is wide enough to take in part of the neighbours' states, so its weight in the filled states and at the Fermi level can be too high.", "The f shell of La is empty in the free atom, so its count is mixed in from other states, and its weight in the filled states and at the Fermi level depends much on the projection.", "These states are calculated without spin–orbit coupling, which would split In 5p."], "values": {"filled_shells": {"La 5d": {"electrons_per_atom": 2.3, "centre_eV": -1.33, "lower_mark_eV": -3.7, "upper_mark_eV": -0.2}, "La 4f": {"electrons_per_atom": 0.1, "centre_eV": -1.09, "lower_mark_eV": -3.0, "upper_mark_eV": -0.1}, "Rh 4d": {"electrons_per_atom": 8.2, "centre_eV": -2.8, "lower_mark_eV": -3.2, "upper_mark_eV": -1.9}, "In 5s": {"electrons_per_atom": 1.1, "centre_eV": -5.35, "lower_mark_eV": -5.6, "upper_mark_eV": -4.8}, "In 5p": {"electrons_per_atom": 2.1, "centre_eV": -1.36, "lower_mark_eV": -2.1, "upper_mark_eV": -0.6}}, "states_at_the_fermi_level_per_eV_per_atom": 0.98, "mean_states_per_eV_per_atom_in_ranges_from_the_fermi_level": {"−1.5 to 0 eV": 1.02, "−0.3 to 0 eV": 0.89, "0 to 0.3 eV": 0.9, "0 to 1.5 eV": 1.4}, "shares_at_the_fermi_level_percent": {"La 5d": 73, "La 4f": 9, "In 5p": 4, "Rh 4d": 3, "the rest": 10}, "states_at_the_fermi_level_per_eV_per_atom_of_its_element": {"La 5d": 0.99, "La 4f": 0.12, "Rh 4d": 0.35, "In 5s": 0.02, "In 5p": 0.23}}, "structure": {"cell": {"a": 18.748, "b": 5.663, "c": 7.013, "beta": 110.61}, "sites": [["La", "4i", 0.0922, 0, 0.4006], ["La", "4i", 0.1474, 0, 0.9215], ["La", "4i", 0.2884, 0, 0.7591], ["La", "4i", 0.4969, 0, 0.2194], ["Rh", "2a", 0, 0, 0], ["In", "4i", 0.3242, 0, 0.3148]], "relaxed_in": "r²SCAN", "starting_structure": "a calculated one from the Alexandria database"}, "ground_state": {"method": "r²SCAN", "program": "our DFT code", "energy_above_hull_meV_per_atom": 26, "magnetic_order": "none"}, "notes_on_the_results": {"notes": ["Within 1.5 eV of the Fermi level the density of states, per eV and atom and averaged over about 0.1 eV, is highest (2.58) at the upper end of that range. Within 1.5 eV of the Fermi level it is lowest (0.74) at −1.45 eV."]}, "run_times": {"this_property": ["Our DFT code, r²SCAN single point with density of states (11 atoms, 294 k-points, 1,440-point k-mesh for the density of states): 86 s on 16 vCPUs (AMD EPYC)."]}}